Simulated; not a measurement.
{"series": "XPS lines: 2 N in place of 2 O beside it at the O vacancy of amorphous In₂O₃ in a stack of amorphous HfO₂ on amorphous In₂O₃, by its depth at interface 1, amorphous In₂O₃ under amorphous HfO₂", "what_changes": "its depth, and with it the local bonds and strain, which differ from site to site. The atom with the hole differs too, as each member says", "about": "These values are gathered from the members' own records, and the series may have further members that aren't given here. A pair of members is compared in the methods that have both. The methods disagree on it if two put it in opposite orders, each by more than any stated margin, and it's otherwise too close to tell if one is within that margin. Signs are counted likewise. A percentage is null where the mean size is within the margin. Agreement between methods doesn't show that they're right.", "quantities": [{"quantity": "the change that the defect makes in an atom's In 3d binding energy, in eV, with the defect in charge +6", "methods_and_checks": ["XPS binding energies by ΔSCF in VASP 6.6.1, with plane waves to 420 eV and PAW potentials, in the screened hybrid HSE06, the meta-GGA r²SCAN and the GGA PBEsol, each self-consistent. A binding energy is the total energy with one core electron taken from one atom, less the ground state's, with the atoms held. The valence electrons relax about the hole. The hole is spherical and has no spin, and the other core electrons are frozen, so there are no multiplets, spin–orbit splittings, satellites or widths. The structures were relaxed beforehand in our DFT code's HSE06. The runs have the one k-point (¼, ¼, ¼). The electron leaves the cell, and the hole's periodic images are removed by this study's own solution of Komsa and Pasquarello's model, with the layers' calculated optical permittivities. That leaves a lone hole at its nearest interface, with the thick layer on each side going on for ever, and with any layer of under 8.5 Å between them as it is. No layer has free carriers. The defect has the lowest form that a search found near its site, from starts that were built by rule or proposed by learned potentials. It's named as it was built, and its bonds show what it became. Only a few of the added and near atoms have a hole. Most near ones were picked for a bond to an added atom or for the largest change of their potential in our DFT code, so they aren't typical. Each charge has the spin that a search for lower electronic states found in our DFT code, and keeps it with the hole. Of the charges that stayed at the defect, those given are up to three that HSE06 has lowest as the Fermi level crosses the upper half of the gap of amorphous In₂O₃, with the one at its top, and the neutral one of a bare O vacancy. None under −4 was tried, and those over +4 only for some impurities and added protons. The defect's own images are removed by that model too, with static permittivities, and its cell is lined up with the clean stack at the far atoms. Each binding energy is calculated as a difference from the same line in a gas. A shift uses no measured value. The valence edge of amorphous In₂O₃ is its bulk's, at the layer's middle in the clean stack, in each functional's own bands, and a crystal's includes spin–orbit coupling. Its distance from this cell's last filled level is our DFT code's, with r²SCAN's for PBEsol. A measurement from the Fermi level is higher by that level's height over the edge. Against measurements, this study's HSE06 values (r²SCAN's at metals) were off on average by 0.32 eV (28.4%) in 55 shifts of atoms at interfaces or defects (with the right sign in 50 of the 51 of 0.3 eV or more), 0.33 eV (12.1%) in 16 shifts between layers (with the right sign in 16 of the 16 of 0.3 eV or more) and 0.42 eV (42% of a typical shift of 1 eV) in 38 lines counted from another element's or from a metal's Fermi level. Our marks are 25% with nine right signs in ten for each of the first two groups, and 0.5 eV for the third. By those, the first misses. Without GeO₂'s values, whose miss led us to change Ge's PAW file, the first group was 0.29 eV (26.6%) off, and the first misses. 49 more measured values have no calculated one. A measured peak's assignment to a bonding is itself often inferred, and some were measured on another shell, as Ga's and Ge's 3d. Of the shifts in the first two groups, In's 2 were 0.20 eV (41%) off, too small. As a test of the frozen core, HSE06's shifts between gas molecules were set against all-electron ΔSCF in PySCF: In 3d was, in one shift, within 0.01 eV (1%). Each value is one atom's, in one small model, and atoms of one bonding differ by a few tenths of an eV in a glass. The core is frozen but for the hole."], "members": [{"member": "a vacancy of O, with 2 N in place of 2 O beside it (built at O237, O224 and O220), 1.3 Å into the amorphous In₂O₃ from interface 1: In3, 2.5 Å from the defect's centre, with bonds to five O", "note": "With the defect in charge +6, In3 lies 1.6 Å from its own site in the clean stack; N252 lies 2.6 Å from the site of O220, on which it was put; 48 bonds beyond the defect's own atoms have formed or broken, so the changes include a rearrangement of the stack; the far atoms' levels scatter by up to 0.25 eV about the model of its charge (25% of a shift of 1 eV), so the correction and line-up that all its values share are less sure. ", "HSE06": 0.88, "r²SCAN": 0.86, "PBEsol": 0.81}, {"member": "a vacancy of O, with 2 N in place of 2 O beside it (built at O91, O60 and O126), 0.7 Å into the amorphous In₂O₃ from interface 1: In1, 2.9 Å from the defect's centre, with bonds to five O", "note": "With the defect in charge +6, the defect has rebonded, and left the site at which it was built; O90 lies 1.5 Å from its own site in the clean stack; O57 has moved onto the site of O91; 47 bonds beyond the defect's own atoms have formed or broken, so the changes include a rearrangement of the stack; the far atoms' levels scatter by up to 0.24 eV about the model of its charge (24% of a shift of 1 eV), so the correction and line-up that all its values share are less sure. ", "HSE06": 1.67, "r²SCAN": 1.6, "PBEsol": 1.49}], "agreement": {"margin": 0.1, "all methods": {"on_each_member's_sign": {"agree": 2, "disagree": 0}, "on_each_pair's_order": {"agree": 1, "disagree": 0}}, "r²SCAN against HSE06": {"on_each_member's_sign": {"agree": 2, "disagree": 0}, "on_each_pair's_order": {"agree": 1, "disagree": 0}, "mean_difference": -0.045, "mean_absolute_difference_as_percent_of_the_mean_size": 3.5, "mean_absolute_difference_in_changes_between_members_as_percent_of_their_mean_size": 6.3}, "PBEsol against HSE06": {"on_each_member's_sign": {"agree": 2, "disagree": 0}, "on_each_pair's_order": {"agree": 1, "disagree": 0}, "mean_difference": -0.125, "mean_absolute_difference_as_percent_of_the_mean_size": 9.8, "mean_absolute_difference_in_changes_between_members_as_percent_of_their_mean_size": 13.9}}}, {"quantity": "the added atom's N 1s binding energy from the valence edge of amorphous In₂O₃, in eV, with the defect in charge +6", "methods_and_checks": ["XPS binding energies by ΔSCF in VASP 6.6.1, with plane waves to 420 eV and PAW potentials, in the screened hybrid HSE06, the meta-GGA r²SCAN and the GGA PBEsol, each self-consistent. A binding energy is the total energy with one core electron taken from one atom, less the ground state's, with the atoms held. The valence electrons relax about the hole. The hole is spherical and has no spin, and the other core electrons are frozen, so there are no multiplets, spin–orbit splittings, satellites or widths. The structures were relaxed beforehand in our DFT code's HSE06. The runs have the one k-point (¼, ¼, ¼). The electron leaves the cell, and the hole's periodic images are removed by this study's own solution of Komsa and Pasquarello's model, with the layers' calculated optical permittivities. That leaves a lone hole at its nearest interface, with the thick layer on each side going on for ever, and with any layer of under 8.5 Å between them as it is. No layer has free carriers. The defect has the lowest form that a search found near its site, from starts that were built by rule or proposed by learned potentials. It's named as it was built, and its bonds show what it became. Only a few of the added and near atoms have a hole. Most near ones were picked for a bond to an added atom or for the largest change of their potential in our DFT code, so they aren't typical. Each charge has the spin that a search for lower electronic states found in our DFT code, and keeps it with the hole. Of the charges that stayed at the defect, those given are up to three that HSE06 has lowest as the Fermi level crosses the upper half of the gap of amorphous In₂O₃, with the one at its top, and the neutral one of a bare O vacancy. None under −4 was tried, and those over +4 only for some impurities and added protons. The defect's own images are removed by that model too, with static permittivities, and its cell is lined up with the clean stack at the far atoms. Each binding energy is calculated as a difference from the same line in a gas, and put on an absolute scale by the measured N 1s at 405.56 eV in NH₃ (as given in Huang, J. Chem. Theory Comput., 20, 7990, 2024). A shift uses no measured value. The valence edge of amorphous In₂O₃ is its bulk's, at the layer's middle in the clean stack, in each functional's own bands, and a crystal's includes spin–orbit coupling. Its distance from this cell's last filled level is our DFT code's, with r²SCAN's for PBEsol. A measurement from the Fermi level is higher by that level's height over the edge. Against measurements, this study's HSE06 values (r²SCAN's at metals) were off on average by 0.32 eV (28.4%) in 55 shifts of atoms at interfaces or defects (with the right sign in 50 of the 51 of 0.3 eV or more), 0.33 eV (12.1%) in 16 shifts between layers (with the right sign in 16 of the 16 of 0.3 eV or more) and 0.42 eV (42% of a typical shift of 1 eV) in 38 lines counted from another element's or from a metal's Fermi level. Our marks are 25% with nine right signs in ten for each of the first two groups, and 0.5 eV for the third. By those, the first misses. Without GeO₂'s values, whose miss led us to change Ge's PAW file, the first group was 0.29 eV (26.6%) off, and the first misses. 49 more measured values have no calculated one. A measured peak's assignment to a bonding is itself often inferred, and some were measured on another shell, as Ga's and Ge's 3d. As a test of the frozen core, HSE06's shifts between gas molecules were set against all-electron ΔSCF in PySCF: N 1s was, on average over 5 shifts, 0.07 eV (2%) off. Each value is one atom's, in one small model, and atoms of one bonding differ by a few tenths of an eV in a glass. The core is frozen but for the hole."], "members": [{"member": "a vacancy of O, with 2 N in place of 2 O beside it (built at O237, O224 and O220), 1.3 Å into the amorphous In₂O₃ from interface 1: N251, added, with bonds to three Hf and one In", "note": "With the defect in charge +6, In3 lies 1.6 Å from its own site in the clean stack; N252 lies 2.6 Å from the site of O220, on which it was put; 48 bonds beyond the defect's own atoms have formed or broken, so the changes include a rearrangement of the stack; the far atoms' levels scatter by up to 0.25 eV about the model of its charge (25% of a shift of 1 eV), so the correction and line-up that all its values share are less sure. ", "HSE06": 394.25, "r²SCAN": 394.82, "PBEsol": 395.34}, {"member": "a vacancy of O, with 2 N in place of 2 O beside it (built at O91, O60 and O126), 0.7 Å into the amorphous In₂O₃ from interface 1: N251, added, with bonds to two Hf and two In", "note": "With the defect in charge +6, the defect has rebonded, and left the site at which it was built; O90 lies 1.5 Å from its own site in the clean stack; O57 has moved onto the site of O91; 47 bonds beyond the defect's own atoms have formed or broken, so the changes include a rearrangement of the stack; the far atoms' levels scatter by up to 0.24 eV about the model of its charge (24% of a shift of 1 eV), so the correction and line-up that all its values share are less sure. ", "HSE06": 394.17, "r²SCAN": 394.72, "PBEsol": 395.28}], "agreement": {"margin": 0.1, "all methods": {"on_each_member's_sign": {"agree": 2, "disagree": 0}, "on_each_pair's_order": {"agree": 0, "disagree": 0, "too_close_to_tell": 1}}, "r²SCAN against HSE06": {"on_each_member's_sign": {"agree": 2, "disagree": 0}, "on_each_pair's_order": {"agree": 0, "disagree": 0, "too_close_to_tell": 1}, "mean_difference": 0.56, "mean_absolute_difference_as_percent_of_the_mean_size": 0.1, "mean_absolute_difference_in_changes_between_members_as_percent_of_their_mean_size": null}, "PBEsol against HSE06": {"on_each_member's_sign": {"agree": 2, "disagree": 0}, "on_each_pair's_order": {"agree": 0, "disagree": 0, "too_close_to_tell": 1}, "mean_difference": 1.1, "mean_absolute_difference_as_percent_of_the_mean_size": 0.3, "mean_absolute_difference_in_changes_between_members_as_percent_of_their_mean_size": null}}}]}